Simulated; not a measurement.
{"formula": "Eu2CrH6", "space_group": "Fm-3m", "property": "relaxed structure and formation energy", "method": {"name": "r²SCAN", "program": "dft", "known_error": "On magnetic metals in our tests, it missed measured formation enthalpies by 0.08 eV per atom and volumes by 2% on average. Its competing phases and elements may have used any of our builds. Put on one zero, their energies agreed within 0.13 meV per atom in nine of ten, but about one magnetic run in fifty ended in another state."}, "notes": ["A learned potential took the relaxation's first steps, and DFT finished it. No distortion of lower symmetry was looked for, except any that an order of spins or orbitals brings, so the crystal may be unstable against one.", "The hull is built from a list of measured and predicted phases of these elements, in the same method. Most of those were relaxed by a learned potential and then loosely by DFT, which in a few left the potential's cell as it was.", "In our tests the cohesive energies of 22 transition metals missed by 0.4 eV per atom on average, and a compound carries its elements' errors in proportion.", "The states at the Fermi level are averaged over about 0.1 eV.", "The formation energy leaves out zero-point energy, which matters with so much hydrogen.", "Our list of phases has no other structure of this formula, so none was compared.", "r²SCAN can make the volume of a compound of divalent Eu 5% too small.", "r²SCAN can give a metal moments that are too large, or that the real one lacks, and can choose the wrong order.", "r²SCAN puts the magnetic metals Cr, Fe and Co too low in energy beside many of their compounds, so this crystal's energy above the hull may be too high."], "caution": "Some of these results are doubtful; see the notes after them.", "values": {"formation_energy_eV_per_atom": -0.501, "energy_above_hull_meV_per_atom": 5, "cohesive_energy_eV_per_atom": 2.93, "band_gap_eV": 0.0, "states_at_fermi_level_per_eV_per_atom": 0.46, "unenhanced_sommerfeld_coefficient_mJ_per_K2_per_mol_of_atoms": 1.08, "density_g_per_cm3": 5.95, "volume_Å3_per_atom": 11.23, "magnetic_order": "ferrimagnetic", "kind_of_order_is_decided_in_this_method": true, "net_moment_μB_per_formula_unit": 12.0, "dimensions_of_bonding": 3, "is_polar": false, "nearest_neighbours_Å": {"Cr–H": 1.73, "Eu–H": 2.62}, "neighbours": {"Eu": "12 H at 2.62 Å, 4 Cr at 3.20 Å and 6 Eu at 3.70 Å [EuH₁₂ cuboctahedron]", "Cr": "6 H at 1.73 Å and 8 Eu at 3.20 Å [CrH₆ octahedron]", "H": "1 Cr at 1.73 Å and 4 Eu at 2.62 Å"}, "lowest_mixture_of_other_formulas": [{"formula": "EuCrH5", "space_group": "Pnma", "share_of_atoms": 0.518, "formation_energy_eV_per_atom": -0.39, "structure_is_by_analogy": true}, {"formula": "EuH2", "space_group": "Pnma", "share_of_atoms": 0.444, "formation_energy_eV_per_atom": -0.683, "structure_is_from": "the Materials Project"}, {"formula": "Cr", "share_of_atoms": 0.037}], "energy_above_that_mixture_meV_per_atom": 5}, "structure": {"cell": {"a": 7.393}, "sites": [["Eu", "8c", 0.25, 0.25, 0.25], ["Cr", "4a", 0, 0, 0], ["H", "24e", 0.234, 0, 0]], "relaxed_in": "r²SCAN", "before_relaxation": {"source": "a calculated one, made by putting other elements into a structure from the Materials Project or the Crystallography Open Database and relaxing it with the learned potential PET-OMat", "space_group": "Fm-3m", "cell": {"a": 7.377}, "sites": [["Eu", "8c", 0.25, 0.25, 0.25], ["Cr", "4a", 0, 0, 0], ["H", "24e", 0.2359, 0, 0]]}}, "notes_on_the_results": {"notes": ["Through its 12 H, Eu shares faces with 6 Eu and 4 Cr, and corners with 12 Eu. Through its 6 H, Cr shares faces with 8 Eu.", "The formation energy is relative to distorted bcc Eu (antiferromagnetic in r²SCAN), antiferromagnetic bcc Cr and H₂ molecules.", "The relaxed crystal is itself among the listed phases, one from OQMD.", "It has no gap, as the valence and conduction bands overlap, by at least 0.65 eV. r²SCAN puts europium's filled 4f states too high, which often closes a gap, and then makes its magnetic order unreliable. In that functional the crystal's electrons nearly fill whole bands, so the real one may well be a semiconductor."]}, "run_times": {"relaxation_and_ground_state": ["r²SCAN single point, 12 runs (9 atoms, spin-polarised): from 4 s (7×7×7 k-mesh, light settings) to 17 s (1,024 k-points) on 4 vCPUs, summing to 1.7 min.", "r²SCAN single point, 6 runs (18 atoms, spin-polarised, light settings): from 5 s (256 k-points) to 17 s (216 k-points) on 16 vCPUs (Intel Xeon), summing to 51 s.", "r²SCAN relaxation (9 atoms, 7×7×7 k-mesh, spin-polarised, 6 steps): 9 s on 4 vCPUs (AMD EPYC).", "r²SCAN relaxation (9 atoms, 1,024 k-points, spin-polarised, 6 steps): 10 s on 16 vCPUs (Intel Xeon).", "r²SCAN single point with band energies (9 atoms, 1,024 k-points, bands at 83 k-points, spin-polarised): 8 s on 16 vCPUs (Intel Xeon).", "r²SCAN single point with band energies (9 atoms, 1,024 k-points, bands at 6 k-points, spin-polarised): 11 s on 4 vCPUs (Intel Xeon).", "Together these used 27 vCPU-minutes."]}}